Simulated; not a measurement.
{"formula": "Rb2PbSnO4", "space_group": "Pmn2_1", "property": "refractive index and optical absorption", "method": {"name": "r²SCAN by independent particles, moved to HSE06's gap, without excitons, local fields, phonons or spin–orbit coupling", "program": "dft", "known_error": "In our tests on 54 crystals with direct gaps over 1.2 eV, it missed the refractive index measured below the gap by 3% on average, while Abbe numbers were about a quarter too high, and absorption near the edge was often only half the measured."}, "notes": ["If p, d or f levels of Pb form a band edge, spin–orbit coupling mixes them, which can shrink the spread between polarisations.", "The onsets share the error of HSE06's gap. In our tests on 56 compounds of Tl, Pb or Bi, HSE06 without spin–orbit coupling missed the measured gap by 0.5 eV on average, and was usually too wide.", "Coordinates of k are in the reciprocal axes of the conventional cell.", "The remaining notes are on the crystal's structure and ground state.", "The gap in r²SCAN is typically 20 to 30% too narrow, by our tests.", "With spin–orbit coupling a gap in r²SCAN is usually too narrow, so it needn't be nearer the real one than the gap without."], "caution": "Some of these results are doubtful; see the notes after them.", "values": {"refractive_index_at_long_wavelengths": 1.87, "electronic_permittivity": 3.5, "refractive_index_at_589_nm": 1.94, "refractive_index_at_589_nm_by_polarisation": {"along a": 2.03, "along b": 1.89, "along c": 1.9}, "birefringence_at_long_wavelengths": 0.098, "birefringence_at_589_nm": 0.138, "abbe_number": 15, "onset_of_direct_absorption_at_1_per_μm_eV": 3.7, "onset_above_band_gap_eV": 0.0, "onset_of_direct_absorption_at_10_per_μm_eV": 3.87, "direct_absorption_at_589_nm_per_μm": 0, "efficiency_of_an_ideal_solar_cell_0.5_μm_thick_by_direct_absorption_percent": 0.6}, "structure": {"cell": {"a": 8.334, "b": 7.097, "c": 5.911}, "sites": [["Rb", "4b", 0.2413, 0.1784, 0], ["Pb", "2a", 0, 0.704, 0.004], ["Sn", "2a", 0, 0.3614, 0.5242], ["O", "2a", 0, 0.4271, 0.8524], ["O", "2a", 0, 0.6028, 0.3557], ["O", "4b", 0.1992, 0.2211, 0.4802]], "relaxed_in": "r²SCAN", "starting_structure": "a calculated one from the Alexandria database"}, "ground_state": {"method": "r²SCAN", "program": "dft", "energy_above_hull_meV_per_atom": 77, "magnetic_order": "none"}, "notes_on_the_results": {"notes": ["Every transition is moved up by 0.71 eV, which makes the least direct gap 3.70 eV, as in HSE06. That is also its band gap.", "The transition across r²SCAN's least direct gap, at a point near k = (0.47, 0.5, 0), is allowed: its Kane energy 2|p|²/m is 1.93 eV, as a mean over polarisations (4.6 along a, 1.2 along b and 0.04 along c). Several states lie at each end, and the Kane energy is summed over those at one end.", "Some polarisation reaches 1 per μm at 3.70 eV, and at 3.86 eV all of them do, a spread of 0.16 eV. By axis, it is first reached at 3.70 eV along a, 3.70 eV along b and 3.86 eV along c.", "Up to 11 eV, the mean ε₂, smoothed by 0.1 eV, has peaks of 3.1 at 4.0 eV, 4.1 at 5.1 eV, 3.0 at 7.1 eV and 2.6 at 8.4 eV.", "Spin–orbit coupling, which is left out, narrows the least direct gap by 0.17 eV, and may move the onsets by as much."]}, "run_times": {"this_property": ["HSE06 single point with band energies (16 atoms, 36 k-points, bands at 7 k-points): 38 s on 16 vCPUs (Intel Xeon).", "r²SCAN single point with independent-particle optics (16 atoms, 48 k-points, 24-point k-mesh for the optics, 136 bands, k·p interpolation between the k-points): 1.9 min on 4 vCPUs (Intel Xeon).", "r²SCAN single point with independent-particle optics (16 atoms, 48 k-points, 1 k-point for the optics, 31 empty bands): 54 s on 4 vCPUs (Intel Xeon).", "Together these used 21 vCPU-minutes."]}}